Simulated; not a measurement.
{"formula": "Cd5Ga2Se8", "space_group": "I-4m2", "property": "band gap", "method": {"name": "HSE06, without phonons or spin–orbit coupling, but for the values that name the coupling", "program": "dft", "known_error": "In our tests on 150 semiconductors to which it gave 1 to 4 eV, HSE06 missed the measured gap by 0.3 eV on average, and was up to about 1 eV too narrow in ionic ones."}, "notes": ["The change that spin–orbit coupling makes to the gap is from HSE06 made self-consistent with it.", "In our tests on 16 gaps under 4 eV, HSE06 with the coupling was 0.2 eV narrower than measured on average, and it can be 1 eV narrower in an ionic crystal."], "structure": {"cell": {"a": 8.396, "c": 11.459}, "sites": [["Cd", "2a", 0, 0, 0], ["Cd", "8h", 0.2337, 0.7337, 0.25], ["Ga", "4f", 0, 0.5, 0.008], ["Se", "8i", 0.2449, 0, 0.6004], ["Se", "8i", 0.2652, 0, 0.1229]], "relaxed_in": "r²SCAN+rVV10", "starting_structure": "a calculated one, made by putting other elements into a structure from the Materials Project or the Crystallography Open Database and relaxing it with the learned potential PET-OMat"}, "values": {"band_gap_eV": 1.78, "gap_type": "direct", "valence_top_at": "Γ", "conduction_bottom_at": "Γ", "least_direct_gap_eV": 1.78, "band_gap_with_spin_orbit_eV": 1.65, "least_direct_gap_with_spin_orbit_eV": 1.65}, "ground_state": {"method": "r²SCAN+rVV10", "program": "dft", "energy_above_hull_meV_per_atom": 25, "band_gap_eV": 1.28, "magnetic_order": "none"}, "run_times": {"this_property": ["HSE06 single point with band energies, 2 runs (15 atoms): 10 s (2×2×2 k-mesh, bands at 1 k-point) and 45 s (75 k-points, bands at 3 k-points) on 16 vCPUs.", "r²SCAN+SOC single point with band energies (15 atoms, 16 k-points, with a search for the band edges over many further k-points): 36 s on 16 vCPUs (Intel Xeon).", "HSE06+SOC single point (15 atoms, 2×2×2 k-mesh): 35 s on 16 vCPUs (AMD EPYC).", "r²SCAN single point, 2 runs (15 atoms): 6 s (3×3×3 k-mesh) and 15 s (5×5×5 k-mesh) on 4 vCPUs (AMD EPYC).", "r²SCAN single point with band energies (15 atoms, 3×3×3 k-mesh, bands at 37 k-points): 13 s on 16 vCPUs (Intel Xeon).", "r²SCAN single point with band energies (15 atoms, 3×3×3 k-mesh, bands at 3 k-points): 6 s on 4 vCPUs (AMD EPYC).", "Together these used 39 vCPU-minutes."]}}